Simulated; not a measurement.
{"material": "amorphous Nb₀.₈Hf₀.₂O₂.₄ on InAs", "family": "amorphous insulators on silicon, germanium and other cubic channels", "design": {"channel": "InAs", "host": "Nb", "guest": "Hf", "share": 0.2, "nitrogen": 0}, "what": "one cell of amorphous Nb₀.₈Hf₀.₂O₂.₄", "formula": "Hf6Nb24O72", "method": "Quenched from the melt with the learned potential PET-MAD, which also gave the vibrations, and relaxed with its cell in r²SCAN (our DFT code). The gap with vibrations is from one snapshot, so its difference from the gap at rest is noisy. A gap is at Γ. It passes over one filled level for every 20 anions, and up to as many empty ones that are spread over fewer than ten atoms. Our DFT code is version 0.2.0, and VASP is version 6.6.1, in our patched build r10. PET-MAD gives forces in two ways, as the gradient of its energy and by a quicker direct prediction, which needn't agree with it. This cell was quenched with the gradient, and the glasses in the method's own check against measurements with the direct forces. The optical permittivity is from r²SCAN in VASP.", "check_against_measurements": {"summary": "This method failed its check, against internal photoemission from one group on 12 channels and photoemission from seven groups on silicon. Between channels, a change in the insulator's conduction edge over the channel's valence edge was 0.68 eV off (root mean square), where 0.5 was allowed and predicting no change gives 0.70. A change of insulator was 0.69 eV off for electrons, against 0.64, and 0.87 for holes, against 0.92. Without silica, both were about twice as far off as predicting no change. Against internal photoemission, the conduction edges of insulators other than silica lay 0.5 eV too low on silicon, on average, and 0.5 eV too high on germanium. Barriers for holes were 0.7 eV too high on average, and Al₂O₃'s and HfO₂'s on silicon 0.9 to 2.3 eV too high. Nine of the alloy channels weren't compared, SiGe among them. The channel's gap, which the barrier for electrons subtracts, is unchecked, as are the density, the permittivity and the bonds.", "properties": {}}, "caveats": ["By our own rule, a cell is partly crystallised if its cations' strongest Bragg peak is over half a perfect crystal's. Glassy ones have 0.15 to 0.4 of it, and some lie between.", "The hybrid's gaps of these glasses can miss those of real films by about 2 eV either way. Silica's is 9.9 eV against a measured 8.9 (Afanas'ev and Stesmans, 2000)."], "quench_ps": 14.1, "partly_crystallised": false, "density_g_cm3": 4.456, "optical_permittivity_zz": 3.924, "gap_ev": {"r2scan": 3.502, "hse06": 4.524, "dielectric_dependent_pbe0": 5.331, "dielectric_dependent_pbe0_with_vibrations": 5.08}, "cations": {"Hf": {"anions_around": 6.0, "median_bond_angstrom": 2.082}, "Nb": {"anions_around": 5.125, "median_bond_angstrom": 1.904}}, "largest_force_left_ev_angstrom": 0.048, "structure_from_learned_potential": {"lattice_angstrom": [[11.893, 0.0, 0.0], [0.0, 11.893, 0.0], [0.0, 0.0, 11.893]], "sites_fractional": [["O", 0.29, 0.6509, 0.4664], ["O", 0.3967, 0.5476, 0.1285], ["O", 0.3963, 0.9307, 0.843], ["O", 0.9115, 0.562, 0.2998], ["Nb", 0.4233, 0.1719, 0.5109], ["Nb", 0.0021, 0.5634, 0.8792], ["O", 0.3345, 0.6511, 0.7845], ["Nb", 0.1005, 0.9417, 0.7279], ["O", 0.5252, 0.7647, 0.776], ["O", 0.3055, 0.098, 0.4308], ["Nb", 0.5375, 0.8959, 0.1395], ["O", 0.2394, 0.3255, 0.7885], ["O", 0.5983, 0.4987, 0.1325], ["O", 0.138, 0.5743, 0.2158], ["O", 0.1935, 0.84, 0.7998], ["Nb", 0.2336, 0.1901, 0.8578], ["Nb", 0.874, 0.7942, 0.0225], ["Nb", 0.0482, 0.8435, 0.2514], ["O", 0.4171, 0.4726, 0.6171], ["Nb", 0.7991, 0.237, 0.1314], ["O", 0.7834, 0.6753, 0.0614], ["O", 0.0942, 0.7621, 0.3765], ["O", 0.6564, 0.3872, 0.9497], ["Hf", 0.4862, 0.462, 0.9841], ["O", 0.3974, 0.9391, 0.2046], ["O", 0.0892, 0.5228, 0.9997], ["O", 0.8688, 0.4876, 0.9207], ["O", 0.5028, 0.7425, 0.2054], ["O", 0.453, 0.3093, 0.0446], ["O", 0.5385, 0.08, 0.4531], ["O", 0.8521, 0.795, 0.3099], ["O", 0.9539, 0.9523, 0.7864], ["O", 0.5985, 0.6006, 0.9429], ["Hf", 0.7773, 0.5561, 0.6616], ["O", 0.3289, 0.8282, 0.6106], ["O", 0.9579, 0.2091, 0.1089], ["O", 0.319, 0.487, 0.9404], ["O", 0.7807, 0.8463, 0.8897], ["O", 0.1712, 0.1295, 0.2359], ["O", 0.5519, 0.2809, 0.5715], ["O", 0.5949, 0.8244, 0.473], ["Nb", 0.5181, 0.5924, 0.2364], ["Nb", 0.5581, 0.4001, 0.6641], ["Hf", 0.2328, 0.5072, 0.0887], ["O", 0.5768, 0.8267, 0.0038], ["O", 0.8375, 0.9166, 0.1065], ["O", 0.8046, 0.1221, 0.2451], ["Nb", 0.8086, 0.9716, 0.284], ["O", 0.3957, 0.1513, 0.2373], ["Nb", 0.0611, 0.4862, 0.3193], ["Nb", 0.3345, 0.473, 0.4664], ["O", 0.1165, 0.9144, 0.58], ["O", 0.763, 0.9881, 0.4283], ["O", 0.3908, 0.1438, 0.6588], ["O", 0.81, 0.1527, 0.7802], ["O", 0.9708, 0.9733, 0.2939], ["O", 0.7254, 0.3916, 0.7335], ["O", 0.0081, 0.7708, 0.1155], ["Nb", 0.7871, 0.9897, 0.787], ["Hf", 0.7441, 0.5055, 0.0353], ["O", 0.4472, 0.5281, 0.3622], ["O", 0.7524, 0.9457, 0.6472], ["O", 0.1525, 0.1948, 0.9936], ["Hf", 0.3089, 0.4848, 0.7633], ["O", 0.1339, 0.5372, 0.7819], ["O", 0.7365, 0.6645, 0.7712], ["O", 0.8111, 0.3925, 0.1404], ["O", 0.2194, 0.3535, 0.1353], ["Nb", 0.11, 0.2376, 0.1476], ["O", 0.1617, 0.0853, 0.761], ["O", 0.3747, 0.1482, 0.8928], ["O", 0.0361, 0.3479, 0.2582], ["O", 0.9405, 0.5305, 0.7079], ["O", 0.2842, 0.8901, 0.3937], ["O", 0.6672, 0.6138, 0.3116], ["O", 0.2192, 0.4766, 0.6014], ["Nb", 0.3554, 0.8026, 0.7585], ["O", 0.0221, 0.4946, 0.4813], ["O", 0.9715, 0.712, 0.9014], ["Nb", 0.8069, 0.6567, 0.3648], ["O", 0.6353, 0.2406, 0.1885], ["Nb", 0.29, 0.0193, 0.2899], ["O", 0.6542, 0.9229, 0.2338], ["O", 0.8203, 0.6393, 0.5201], ["O", 0.1758, 0.9189, 0.2123], ["O", 0.1057, 0.6983, 0.5972], ["O", 0.5297, 0.972, 0.6514], ["Nb", 0.2197, 0.7845, 0.4888], ["Nb", 0.6351, 0.7388, 0.8757], ["Nb", 0.7135, 0.2695, 0.8421], ["Nb", 0.5016, 0.1891, 0.1322], ["O", 0.5793, 0.2229, 0.7931], ["Hf", 0.4876, 0.0593, 0.7875], ["O", 0.6334, 0.5112, 0.5857], ["O", 0.7563, 0.1964, 0.9887], ["O", 0.4776, 0.4329, 0.8099], ["O", 0.5338, 0.0487, 0.0679], ["O", 0.21, 0.4482, 0.3783], ["Nb", 0.0786, 0.552, 0.6174], ["O", 0.6419, 0.0116, 0.8435], ["Nb", 0.6249, 0.9555, 0.5259], ["O", 0.3722, 0.3191, 0.4585]]}, "structure_after_r2scan": {"lattice_angstrom": [[11.932, 0.091, 0.217], [0.091, 11.655, -0.15], [0.217, -0.15, 11.939]], "sites_fractional": [["O", 0.2804, 0.6442, 0.4697], ["O", 0.3919, 0.5544, 0.1311], ["O", 0.3973, 0.9334, 0.8322], ["O", 0.9023, 0.5781, 0.3169], ["Nb", 0.429, 0.1598, 0.5021], ["Nb", 0.005, 0.5675, 0.8844], ["O", 0.3437, 0.6464, 0.7677], ["Nb", 0.1065, 0.9348, 0.7229], ["O", 0.5317, 0.7614, 0.7776], ["O", 0.3034, 0.0881, 0.4309], ["Nb", 0.537, 0.8977, 0.1452], ["O", 0.2298, 0.3244, 0.7986], ["O", 0.5929, 0.4951, 0.1295], ["O", 0.1316, 0.5869, 0.2238], ["O", 0.2015, 0.8348, 0.7924], ["Nb", 0.2341, 0.1864, 0.8645], ["Nb", 0.8704, 0.7986, 0.0265], ["Nb", 0.038, 0.8425, 0.259], ["O", 0.4151, 0.4492, 0.6154], ["Nb", 0.7969, 0.2443, 0.1273], ["O", 0.7736, 0.6816, 0.0597], ["O", 0.0883, 0.7685, 0.3854], ["O", 0.6552, 0.3876, 0.9399], ["Hf", 0.4814, 0.4634, 0.9822], ["O", 0.388, 0.9398, 0.1883], ["O", 0.0883, 0.5324, 0.0048], ["O", 0.874, 0.4856, 0.9225], ["O", 0.5059, 0.7459, 0.2141], ["O", 0.4503, 0.31, 0.0444], ["O", 0.5369, 0.0506, 0.4488], ["O", 0.8468, 0.8053, 0.316], ["O", 0.9568, 0.9398, 0.7753], ["O", 0.5935, 0.6019, 0.9455], ["Hf", 0.783, 0.546, 0.6654], ["O", 0.3385, 0.8278, 0.5999], ["O", 0.9575, 0.2148, 0.1109], ["O", 0.3161, 0.4954, 0.9421], ["O", 0.7795, 0.8497, 0.8923], ["O", 0.1675, 0.1336, 0.2428], ["O", 0.5544, 0.2703, 0.5522], ["O", 0.6549, 0.7964, 0.4629], ["Nb", 0.5148, 0.5899, 0.2382], ["Nb", 0.5527, 0.3837, 0.6615], ["Hf", 0.2294, 0.5163, 0.0935], ["O", 0.5751, 0.8305, 0.0067], ["O", 0.8324, 0.9278, 0.1086], ["O", 0.7992, 0.1336, 0.2456], ["Nb", 0.8029, 0.9824, 0.2846], ["O", 0.3959, 0.152, 0.2434], ["Nb", 0.0474, 0.5012, 0.3248], ["Nb", 0.3247, 0.4613, 0.4615], ["O", 0.1318, 0.9267, 0.5727], ["O", 0.7623, 0.0099, 0.4341], ["O", 0.3967, 0.1353, 0.6497], ["O", 0.8201, 0.1439, 0.7773], ["O", 0.9647, 0.983, 0.2925], ["O", 0.7498, 0.3779, 0.7289], ["O", 0.9963, 0.7704, 0.1222], ["Nb", 0.792, 0.9821, 0.7825], ["Hf", 0.7394, 0.509, 0.0284], ["O", 0.4415, 0.521, 0.3599], ["O", 0.7584, 0.934, 0.6425], ["O", 0.1577, 0.188, 0.0039], ["Hf", 0.3081, 0.4795, 0.7642], ["O", 0.1375, 0.5463, 0.7853], ["O", 0.7436, 0.6558, 0.7807], ["O", 0.8071, 0.4025, 0.1362], ["O", 0.2132, 0.3594, 0.135], ["Nb", 0.1058, 0.2423, 0.1549], ["O", 0.1614, 0.0786, 0.7711], ["O", 0.3799, 0.1531, 0.8847], ["O", 0.0264, 0.3577, 0.2638], ["O", 0.9472, 0.535, 0.7126], ["O", 0.2891, 0.8786, 0.3804], ["O", 0.6623, 0.6077, 0.3123], ["O", 0.2178, 0.4703, 0.6032], ["Nb", 0.3631, 0.8011, 0.7456], ["O", 0.0235, 0.5092, 0.4875], ["O", 0.9725, 0.721, 0.9053], ["Nb", 0.7829, 0.6746, 0.381], ["O", 0.6339, 0.252, 0.1882], ["Nb", 0.2845, 0.0193, 0.2882], ["O", 0.649, 0.9325, 0.2423], ["O", 0.8137, 0.635, 0.5278], ["O", 0.1675, 0.9148, 0.2195], ["O", 0.106, 0.7134, 0.6103], ["O", 0.5403, 0.954, 0.6452], ["Nb", 0.2191, 0.7876, 0.4854], ["Nb", 0.6364, 0.7395, 0.8778], ["Nb", 0.7187, 0.2657, 0.8343], ["Nb", 0.5018, 0.1956, 0.1373], ["O", 0.5851, 0.2281, 0.7718], ["Hf", 0.4917, 0.0589, 0.7777], ["O", 0.6335, 0.5027, 0.6036], ["O", 0.7614, 0.1996, 0.9846], ["O", 0.4733, 0.4263, 0.8101], ["O", 0.5395, 0.0537, 0.0731], ["O", 0.2042, 0.4468, 0.3757], ["Nb", 0.0833, 0.562, 0.6226], ["O", 0.6431, 0.0151, 0.8346], ["Nb", 0.641, 0.9392, 0.522], ["O", 0.3699, 0.307, 0.4492]]}, "run_times": ["r²SCAN and HSE06 on the channel's crystal in our DFT code (8 atoms): 52 s on 16 vCPUs (AMD EPYC).", "melt and quench of the insulator on the channel with PET-MAD, 10 runs (253 atoms): 1,070 to 1,550 s each on 16 vCPUs (AMD EPYC).", "r²SCAN relaxation of the stack in our DFT code, 10 runs (253 atoms): 475 to 1,030 s each on 16 vCPUs (AMD EPYC, Intel Xeon).", "melt, quench and vibrations of the glass with PET-MAD, on its energy's gradient, 6 runs (102 atoms): 3,603 to 4,443 s each on 4 vCPUs (AMD EPYC).", "r²SCAN relaxation of the glass in our DFT code, 6 runs (102 atoms): 138 to 469 s each on 16 vCPUs (AMD EPYC, Intel Xeon).", "levels of the glass in our DFT code, once with HSE06 and twice with dielectric-dependent PBE0, 6 runs (102 atoms): 282 to 791 s each on 16 vCPUs (AMD EPYC, Intel Xeon)."]}